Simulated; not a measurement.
{"material": "amorphous SiO₂/largely crystalline HfO₂ with an oxide layer of 50% Sc and 50% V", "family": "dipole layers between amorphous silica and largely crystalline hafnia", "design": {"dopant": "Sc", "codopant": "V", "share": 50}, "added_cations_1e14_per_cm2": {"Sc": 3.63, "V": 3.63}, "method": "Learned potentials made this structure. NEP89 quenched the two films, and PET-MAD relaxed them, and then, with every mass set to 25 u, melted the middle of the stack at 5000 K, held it at 3200 K for 4.5 ps, cooled it to 1400 K in 9 ps and then to 100 K, and relaxed it. r²SCAN at 500 eV (PAW, Γ point, dipole correction) then relaxed it for up to 12 steps, towards 0.12 eV/Å. Atoms tagged 0 stayed where the potentials put them, and those tagged 2 moved as one body. The undoped stacks' and crystalline oxides' values were calculated beforehand in the DFT code, with the same PAW files. A threshold shift is the vacuum step of a blank, which is the same stack with a layer of HfO₂, less this stack's.", "check_against_measurements": "This method missed its check: for six elements, differences between mean shifts were 0.32 V off, where 0.25 was allowed and predicting no change gives 0.44. That supports a large change's direction, and not its size. The other quantities are unchecked. Measured with Sc alone, in other stacks: −0.05 V for a whole film of its oxide, with fixed charge taken out (Adachi et al., ECS Transactions 11(4), 157, 2007). No measured shift was compared for V.", "limits": "There is no silicon channel, gate metal or fixed charge, and the layer was put at the interface by hand. The potentials have no explicit long-range electrostatics. PET-MAD's energies favour large dipoles more than r²SCAN's do, so it probably exaggerates differences between layers. The slab's free faces can set its gap. The melt's height is fixed by an assumed volume for each oxide, which the added thickness mostly repeats.", "note": "This is one small glass. Its step scatters from glass to glass by 0.6 to 1.2 V, depending on the layer, so only the mean of many is a prediction. A state's shares are as the DFT code divides it among the atoms, and another division would give other shares.", "zero_of_the_shifts": "The blank only adds HfO₂ to HfO₂, which should shift nothing, yet its vacuum step lies 0.26 ± 0.05 V from that of the stack with no layer, for an unknown cause. So the zero of these shifts is unsure by about that much, and those from the blank were mostly more negative than the measured ones. This layer's mean shift is negative from the blank and positive from the stack with no layer, so the calculation doesn't show which way it moves a threshold.", "threshold_shift_of_all_cells_V": {"mean": -0.174, "standard_error": 0.071, "cells": 126, "mean_from_the_stack_with_no_layer": 0.092}, "r2SCAN": {"vacuum_step_hafnia_less_silica_eV": -1.929, "slab_gap_eV": 2.179, "highest_filled_state_shares": {"Si": 0.03, "O": 0.95, "Hf": 0.0, "V": 0.0, "Sc": 0.02}, "lowest_empty_state_shares": {"Si": 0.0, "O": 0.26, "Hf": 0.01, "V": 0.71, "Sc": 0.02}, "threshold_shift_V": 0.063, "largest_force_left_eV_per_angstrom": 0.111, "dopants": {"Sc": {"effective_coordination_number": 4.98, "oxygen_bond_angstrom": 2.068, "share_of_its_oxygens_on_Si": 0.45, "share_of_its_oxygens_on_Hf": 0.45}, "V": {"effective_coordination_number": 3.74, "oxygen_bond_angstrom": 1.702, "share_of_its_oxygens_on_Si": 0.29, "share_of_its_oxygens_on_Hf": 0.21}}, "Si_O_Si_bridges": 41, "oxygens_on_one_Si": 14, "O_O_bonds": 0}, "structure_from_the_learned_potentials": {"cell_angstrom": [10.5, 10.5, 29.0], "elements": "Si O O O O Si O Si O O O O O O O O Si O O O O Si Si O Si Si Si Si O O O O O O O O O Si O O O Si Si O O O Si O Si Si Si Si O O Si O O O O O O O Si Si O O Si Si O Si O O O O O O O Hf O O O O O O Hf Hf Hf Hf Hf Hf Hf O O Hf Hf Hf Hf Hf Hf Hf Hf Hf Hf O O O O O Hf O O O Hf O O Hf O O O O O O O O O O O O O Hf O O Hf O O O O O Hf O O O O O O V O O V V O Sc V O O O Sc Sc O O O O Sc O O O O O", "tags": "000001100110010111111111100010001000000110111110011101001001010011111110221112121112121112222121111112212212211121221112221222122211222211122112111111111111111111111111", "positions_angstrom": [[9.438, 1.567, 7.141], [3.667, 6.087, 7.3], [10.252, 8.343, 5.52], [7.912, 2.169, 7.294], [0.241, 3.894, 8.422], [4.284, 7.557, 12.222], [4.519, 9.67, 17.434], [0.986, 3.529, 7.048], [6.335, 0.138, 7.055], [9.37, 4.315, 10.547], [2.134, 9.399, 18.0], [3.45, 8.221, 8.823], [4.907, 9.695, 5.163], [1.221, 2.336, 10.529], [9.073, 8.654, 8.02], [0.067, 2.815, 13.05], [9.725, 3.917, 13.871], [5.372, 0.926, 11.375], [2.01, 4.258, 12.171], [4.453, 5.568, 17.083], [1.428, 6.758, 16.515], [6.282, 6.596, 10.319], [6.129, 7.101, 14.634], [0.05, 5.073, 14.607], [1.907, 5.826, 11.73], [6.342, 1.71, 7.41], [2.511, 9.424, 8.233], [1.383, 8.343, 5.724], [3.462, 6.317, 11.568], [2.467, 2.821, 7.171], [5.47, 8.047, 7.104], [5.261, 2.635, 6.594], [7.392, 2.66, 11.12], [9.355, 0.16, 6.36], [1.267, 4.969, 6.374], [10.402, 2.577, 6.285], [9.43, 6.233, 8.76], [3.481, 10.419, 5.575], [10.253, 1.352, 8.535], [1.85, 10.414, 9.338], [7.291, 7.472, 9.447], [2.72, 5.62, 6.054], [8.0, 4.121, 11.358], [1.075, 5.765, 10.29], [6.057, 1.787, 9.008], [5.698, 7.601, 11.424], [1.452, 2.743, 12.119], [7.583, 8.795, 5.775], [6.082, 9.27, 6.24], [6.612, 1.364, 10.484], [3.001, 9.951, 16.719], [8.85, 7.662, 9.23], [2.229, 6.995, 5.29], [7.988, 9.976, 15.413], [9.071, 9.065, 6.431], [2.196, 9.582, 5.005], [8.764, 9.851, 12.732], [1.453, 8.596, 7.33], [3.56, 4.339, 5.387], [10.321, 0.284, 10.946], [3.37, 10.364, 7.215], [9.358, 8.42, 10.572], [4.518, 7.212, 8.112], [3.714, 2.834, 6.074], [2.646, 9.136, 15.394], [7.727, 0.14, 10.41], [8.992, 9.915, 11.122], [10.343, 5.063, 9.488], [4.61, 0.564, 14.28], [0.688, 0.992, 9.798], [2.428, 1.629, 12.685], [3.457, 1.497, 5.144], [0.198, 9.751, 21.969], [3.703, 1.978, 22.177], [1.283, 6.836, 12.805], [2.287, 0.69, 19.73], [5.316, 0.55, 19.749], [7.201, 0.505, 23.557], [7.391, 0.725, 18.217], [7.197, 9.751, 21.97], [3.652, 7.603, 18.729], [7.342, 3.242, 18.569], [9.057, 0.517, 20.142], [5.449, 6.912, 23.988], [5.657, 2.112, 18.583], [3.701, 0.504, 23.556], [9.01, 1.977, 18.784], [7.17, 9.922, 19.904], [1.619, 7.404, 18.387], [1.949, 8.342, 22.453], [8.95, 3.096, 22.473], [8.948, 4.47, 23.942], [1.951, 1.655, 23.993], [8.797, 7.292, 18.852], [5.45, 8.342, 22.453], [0.466, 10.09, 19.764], [1.903, 2.16, 18.277], [7.142, 4.751, 19.885], [5.48, 7.131, 18.12], [3.671, 4.545, 19.888], [3.702, 9.552, 19.664], [7.199, 5.762, 23.567], [3.699, 5.762, 23.567], [5.515, 8.571, 20.253], [8.949, 6.911, 23.988], [5.448, 9.716, 23.92], [5.311, 5.748, 19.732], [1.947, 4.47, 23.942], [5.451, 3.094, 22.474], [6.384, 2.585, 14.042], [5.973, 7.771, 16.107], [3.847, 3.057, 18.468], [0.199, 5.761, 23.566], [5.508, 3.314, 20.359], [3.698, 4.502, 21.988], [0.2, 0.505, 23.556], [7.162, 8.629, 18.245], [4.794, 7.292, 13.77], [2.062, 3.973, 16.804], [0.198, 4.503, 21.986], [5.449, 4.47, 23.941], [7.2, 4.504, 21.987], [1.898, 8.605, 20.354], [0.2, 1.98, 22.177], [8.952, 9.714, 23.921], [1.948, 6.911, 23.986], [10.121, 8.354, 14.731], [3.7, 7.226, 22.171], [0.199, 7.225, 22.169], [8.95, 8.341, 22.453], [8.89, 5.824, 20.266], [8.832, 3.426, 15.235], [1.952, 3.094, 22.473], [8.951, 1.654, 23.995], [7.199, 7.225, 22.17], [7.202, 1.98, 22.178], [0.03, 3.451, 18.197], [7.285, 6.049, 18.239], [0.16, 4.683, 19.872], [5.452, 1.654, 23.995], [1.951, 9.717, 23.921], [1.858, 3.325, 20.241], [8.644, 8.5, 20.402], [3.695, 9.75, 21.968], [2.747, 1.066, 16.795], [5.079, 1.927, 15.057], [0.196, 0.968, 18.234], [6.401, 3.677, 16.37], [3.443, 4.706, 15.983], [8.671, 8.98, 14.225], [2.947, 5.697, 14.819], [1.599, 7.556, 14.622], [7.116, 3.901, 14.969], [9.083, 3.272, 20.364], [6.929, 5.275, 10.984], [3.973, 3.239, 15.088], [0.36, 4.995, 16.553], [3.832, 0.331, 12.377], [10.324, 6.028, 18.26], [7.463, 7.753, 13.943], [8.415, 4.323, 12.948], [2.004, 5.736, 19.595], [6.494, 9.871, 16.74], [5.613, 1.328, 16.574], [3.478, 8.926, 12.222], [6.537, 5.521, 14.637], [10.382, 8.562, 18.541], [5.178, 6.241, 9.208]]}, "structure_after_r2SCAN": {"cell_angstrom": [10.5, 10.5, 29.0], "elements": "Si O O O O Si O Si O O O O O O O O Si O O O O Si Si O Si Si Si Si O O O O O O O O O Si O O O Si Si O O O Si O Si Si Si Si O O Si O O O O O O O Si Si O O Si Si O Si O O O O O O O Hf O O O O O O Hf Hf Hf Hf Hf Hf Hf O O Hf Hf Hf Hf Hf Hf Hf Hf Hf Hf O O O O O Hf O O O Hf O O Hf O O O O O O O O O O O O O Hf O O Hf O O O O O Hf O O O O O O V O O V V O Sc V O O O Sc Sc O O O O Sc O O O O O", "tags": "000001100110010111111111100010001000000110111110011101001001010011111110221112121112121112222121111112212212211121221112221222122211222211122112111111111111111111111111", "positions_angstrom": [[9.438, 1.567, 7.141], [3.667, 6.087, 7.3], [10.252, 8.343, 5.52], [7.912, 2.169, 7.294], [0.241, 3.894, 8.422], [4.194, 7.393, 12.177], [4.049, 9.114, 17.584], [0.986, 3.529, 7.048], [6.335, 0.138, 7.055], [9.327, 4.27, 10.521], [1.656, 8.538, 18.072], [3.45, 8.221, 8.823], [4.907, 9.695, 5.163], [1.185, 2.205, 10.544], [9.073, 8.654, 8.02], [0.042, 2.744, 12.998], [9.639, 3.803, 13.785], [5.285, 0.887, 11.349], [2.054, 4.102, 12.095], [4.019, 4.735, 17.167], [1.126, 5.88, 16.645], [6.263, 6.544, 10.315], [5.801, 6.574, 14.623], [-0.112, 4.961, 14.6], [1.897, 5.658, 11.657], [6.342, 1.71, 7.41], [2.511, 9.424, 8.233], [1.383, 8.343, 5.724], [3.404, 6.203, 11.42], [2.467, 2.821, 7.171], [5.47, 8.047, 7.104], [5.261, 2.635, 6.594], [7.361, 2.569, 11.097], [9.355, 0.16, 6.36], [1.267, 4.969, 6.374], [10.402, 2.577, 6.285], [9.43, 6.233, 8.76], [3.481, 10.419, 5.575], [10.253, 1.352, 8.535], [1.794, 10.341, 9.371], [7.268, 7.449, 9.465], [2.72, 5.62, 6.054], [7.945, 4.038, 11.298], [1.046, 5.681, 10.258], [6.041, 1.744, 9.005], [5.67, 7.465, 11.486], [1.444, 2.616, 12.108], [7.583, 8.795, 5.775], [6.082, 9.27, 6.24], [6.554, 1.286, 10.479], [2.519, 9.171, 16.82], [8.824, 7.648, 9.219], [2.229, 6.995, 5.29], [7.6, 9.448, 15.528], [9.071, 9.065, 6.431], [2.196, 9.582, 5.005], [8.551, 9.55, 12.794], [1.453, 8.596, 7.33], [3.56, 4.339, 5.387], [10.193, 0.214, 10.984], [3.37, 10.364, 7.215], [9.325, 8.349, 10.589], [4.518, 7.212, 8.112], [3.714, 2.834, 6.074], [2.295, 8.317, 15.503], [7.634, 0.032, 10.47], [8.886, 9.797, 11.202], [10.298, 5.034, 9.47], [4.513, 0.094, 14.191], [0.6, 0.888, 9.824], [2.382, 1.498, 12.724], [3.457, 1.497, 5.144], [-0.342, 8.798, 22.043], [3.162, 1.024, 22.251], [1.237, 6.57, 12.792], [1.76, -0.18, 19.791], [4.81, -0.357, 19.978], [6.66, -0.448, 23.632], [6.812, -0.193, 18.348], [6.656, 8.798, 22.044], [3.194, 6.791, 18.746], [6.728, 2.302, 18.648], [8.516, -0.398, 20.218], [4.908, 5.959, 24.062], [5.056, 1.145, 18.712], [3.16, -0.45, 23.63], [8.453, 1.064, 18.861], [6.643, 8.984, 19.992], [1.154, 6.54, 18.485], [1.409, 7.389, 22.527], [8.409, 2.142, 22.547], [8.407, 3.516, 24.016], [1.41, 0.702, 24.067], [8.306, 6.384, 18.93], [4.909, 7.389, 22.527], [-0.053, 9.202, 19.845], [1.337, 1.288, 18.324], [6.605, 3.821, 19.955], [5.022, 6.256, 18.215], [3.145, 3.625, 19.978], [3.194, 8.69, 19.757], [6.658, 4.808, 23.642], [3.158, 4.809, 23.641], [5.01, 7.626, 20.31], [8.408, 5.958, 24.062], [4.907, 8.763, 23.994], [4.774, 4.83, 19.797], [1.407, 3.516, 24.016], [4.91, 2.14, 22.548], [6.36, 2.089, 14.085], [5.543, 7.062, 16.16], [3.287, 2.16, 18.538], [-0.342, 4.808, 23.64], [4.944, 2.391, 20.44], [3.157, 3.548, 22.062], [-0.34, -0.448, 23.63], [6.69, 7.747, 18.299], [4.534, 6.952, 13.726], [1.584, 3.157, 16.677], [-0.342, 3.55, 22.061], [4.908, 3.517, 24.016], [6.659, 3.55, 22.061], [1.392, 7.717, 20.428], [-0.341, 1.027, 22.252], [8.412, 8.761, 23.995], [1.408, 5.958, 24.06], [9.765, 7.916, 14.764], [3.159, 6.272, 22.245], [-0.342, 6.272, 22.244], [8.409, 7.387, 22.527], [8.39, 4.889, 20.318], [8.831, 3.2, 15.153], [1.411, 2.141, 22.547], [8.41, 0.701, 24.069], [6.658, 6.271, 22.244], [6.661, 1.026, 22.253], [-0.478, 2.567, 18.241], [6.776, 5.151, 18.358], [-0.35, 3.773, 19.927], [4.912, 0.701, 24.069], [1.41, 8.763, 23.996], [1.312, 2.426, 20.321], [8.12, 7.559, 20.486], [3.154, 8.797, 22.042], [2.126, 0.25, 16.834], [5.018, 1.388, 15.052], [-0.354, 0.073, 18.333], [6.478, 3.26, 16.368], [3.01, 3.986, 15.999], [8.344, 8.579, 14.262], [2.698, 5.021, 14.81], [1.183, 6.79, 14.713], [7.02, 3.491, 14.912], [8.544, 2.352, 20.419], [6.888, 5.188, 10.924], [3.835, 2.611, 15.192], [-0.094, 4.223, 16.557], [3.737, 0.182, 12.252], [9.853, 5.154, 18.302], [7.174, 7.296, 14.051], [8.323, 4.192, 12.903], [1.507, 4.846, 19.681], [6.045, 9.094, 16.791], [5.347, 0.734, 16.596], [3.446, 8.787, 12.122], [6.177, 4.988, 14.504], [9.887, 7.675, 18.638], [5.169, 6.226, 9.194]]}, "run_times": ["melt and quench of 2 cells with the learned potential PET-MAD, 64 runs (168 atoms): 1,994 to 5,073 s each on 4 vCPUs (AMD EPYC, Intel Xeon).", "r²SCAN relaxation, 128 runs (168 atoms): 128 to 999 s each on 16 vCPUs (AMD EPYC, Intel Xeon).", "HSE06 single point, 4 runs (168 atoms): 721 to 1,553 s each on 16 vCPUs (AMD EPYC, Intel Xeon)."]}